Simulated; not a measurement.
{"formula": "Ba3YInS6", "space_group": "R-3c", "property": "Seebeck coefficient against doping and temperature", "of": {"carriers": "holes"}, "method": {"name": "Boltzmann equation at a constant relaxation time, on HSE06's bands with spin–orbit coupling, as our own script fitted them to its levels and r²SCAN's", "program": "The DFT code and BoltzTraP2 26.3.1", "known_error": "In our only tests with gaps over 1 eV in r²SCAN, on three oxides and TiCoSb, whose gaps reach 2.2 eV, it fell short of all 14 measured coefficients, typically by a third. Our checks add no k-points between the lines that a note describes, so a value can occasionally be off by several times what they show, above all where many bands cross near an edge, as in a supercell."}, "notes": ["Each mass is that of one parabolic band with as many holes and the same conductivity or Seebeck coefficient.", "The values without an axis are for grains of all orientations side by side.", "While one sign of carrier conducts, the coefficient depends on how the relaxation time changes with energy, and not on its length. The second set of values has scattering in proportion to the density of states, which in doped crystals missed measurements by more, nearly always falling short, and sometimes had the wrong sign.", "Doping only moves the Fermi level in the static crystal's bands, which is crude at 10²¹ per cm³. Phonon drag and polarons are left out, and whether the crystal can be so doped or so heated isn't calculated.", "The remaining notes are on the crystal's structure and ground state.", "The gap in r²SCAN+rVV10 is typically 20 to 30% too narrow, by our tests."], "caution": "Some of these results are doubtful; see the notes after them.", "values": {"net_doping_per_cm3": [1e+18, 1e+19, 1e+20, 1e+21], "seebeck_coefficient_microvolt_per_K": {"300 K": [687, 489, 293, 105], "600 K": [758, 560, 362, 168], "900 K": [801, 602, 404, 209]}, "seebeck_coefficient_with_scattering_by_density_of_states_microvolt_per_K": {"300 K": [632, 435, 243, 70], "600 K": [716, 518, 321, 131], "900 K": [766, 567, 370, 177]}, "seebeck_coefficient_by_axis_microvolt_per_K": {"a": {"300 K": [688, 490, 294, 112], "600 K": [767, 569, 371, 180], "900 K": [810, 612, 413, 218]}, "c": {"300 K": [686, 488, 290, 96], "600 K": [744, 545, 347, 150], "900 K": [784, 586, 388, 192]}}, "conductivity_over_relaxation_time_1e18_per_ohm_m_s": {"300 K": [0.016, 0.16, 1.6, 14], "600 K": [0.012, 0.12, 1.2, 10], "900 K": [0.009, 0.089, 0.89, 8.1]}, "conductivity_over_relaxation_time_by_axis_1e18_per_ohm_m_s": {"a": {"300 K": [0.014, 0.14, 1.4, 12], "600 K": [0.011, 0.11, 1.1, 9.5], "900 K": [0.0086, 0.086, 0.85, 7.9]}, "c": {"300 K": [0.02, 0.2, 2.0, 17], "600 K": [0.014, 0.14, 1.3, 11], "900 K": [0.0097, 0.097, 0.96, 8.4]}}, "fermi_level_below_the_valence_band_top_eV": {"300 K": [-0.14, -0.08, -0.02, 0.06], "600 K": [-0.35, -0.23, -0.11, 0.03], "900 K": [-0.57, -0.39, -0.21, -0.02]}, "conductivity_mass_in_electron_masses": {"300 K": [1.7, 1.7, 1.8, 2.1], "600 K": [2.4, 2.4, 2.4, 2.8], "900 K": [3.1, 3.2, 3.2, 3.5]}, "seebeck_mass_in_electron_masses": {"300 K": [4.5, 4.5, 4.5, 3.8], "600 K": [3.9, 3.9, 3.9, 3.6], "900 K": [3.6, 3.6, 3.6, 3.5]}, "highest_power_factor_over_relaxation_time_1e10_W_per_m_K2_s": {"300 K": 19, "600 K": 29, "900 K": 35}, "doping_at_that_power_factor_per_cm3": {"300 K": 4e+20, "600 K": 8e+20, "900 K": 1e+21}, "seebeck_coefficient_at_that_power_factor_microvolt_per_K": {"300 K": 175, "600 K": 184, "900 K": 209}, "gap_of_these_bands_eV": 3.46}, "structure": {"cell": {"a": 12.099, "c": 13.781}, "sites": [["Ba", "18e", 0.3812, 0, 0.25], ["Y", "6a", 0, 0, 0.25], ["In", "6b", 0, 0, 0], ["S", "36f", 0.0277, 0.1836, 0.3826]], "relaxed_in": "r²SCAN+rVV10", "starting_structure": "a guess, made by putting other elements into another crystal's structure, and relaxing or resizing it with learned potentials"}, "ground_state": {"method": "r²SCAN+rVV10", "program": "dft", "energy_above_hull_meV_per_atom": 0, "magnetic_order": "none"}, "notes_on_the_results": {"notes": ["The bands are r²SCAN's, corrected by a fit to HSE06's own levels at 34 k-points. Near the edges the fit misses a point that is left out of it by about 4 meV, on average.", "The bands have a gap of 3.46 eV, against a gap of 2.94 eV in r²SCAN with spin–orbit coupling.", "Within 0.3 eV of their top, the valence bands have maxima at the zone-boundary point k = (0.5, 0.5, 0) (3 valleys), at the zone-boundary point k = (0.5, 0.5, 0) (3 valleys, 0.02 eV lower), at a point near k = (0, 0.13, 1.06) (2 valleys, 0.14 eV lower) and at Γ (one valley, 0.21 eV lower). Here k is in the reciprocal axes of the conventional cell. Valleys with a barrier of under 15 meV between them count as one. Where two bands cross, the interpolation can make the crossing look like a valley.", "The sums count the calculated bands' states within 1.2 eV of the band edges, with BoltzTraP2's limit on the Fermi function's argument (fd._FD_XMAX) set to 60. For the second set, our script finds the mean squared velocity at each energy in bins of 0.005 meV, on up to eight randomly shifted k-meshes.", "BoltzTraP2 interpolated the bands from 581 k-points that symmetry leaves distinct, and misses further points near the edges by about 2 meV. The crystal's lattice planes lie up to 8.3 Å apart, so each k-point near a band edge was put on a line of 16 across the zone, at right angles to those planes. As a check, the sums were repeated with lines of half as many, with other random shifts. That changes the given tables of Seebeck coefficients and conductivities by 4% or less, with a coefficient's size taken as at least 86 μV/K and at most 500.", "The highest power factor is sought among the dopings of 10¹⁷ to 10²¹ per cm³ that give the coefficient the carriers' own sign, and leave the Fermi level within 0.5 eV of the gap. At 900 K it is still rising at one of those limits."]}, "run_times": {"this_property": ["r²SCAN single point, 2 runs (22 atoms): 16 s (3×3×3 k-mesh) and 26 s (80 k-points) on 4 vCPUs (AMD EPYC).", "r²SCAN single point with band energies (22 atoms, 3×3×3 k-mesh, bands at 27 k-points): 17 s on 16 vCPUs (AMD EPYC).", "r²SCAN single point with band energies (22 atoms, 3×3×3 k-mesh, bands at 9 k-points): 17 s on 4 vCPUs (AMD EPYC).", "r²SCAN+SOC single point with band energies, 5 runs (22 atoms, 3×3×3 k-mesh): from 16 s (bands at 3 k-points) to 88 s (bands at 61 k-points) on 16 vCPUs (Intel Xeon), summing to 2.8 min.", "Gaussian-process model of a hybrid's correction to the bands, 3 runs: 1 to 2 s each on 4 vCPUs (AMD EPYC), summing to 5 s.", "HSE06+SOC single point with band energies, 3 runs (22 atoms, 2×2×2 k-mesh, light settings): from 2.5 min to 3.8 min (both of those: bands at 9 k-points) on 32 vCPUs (Intel Xeon), summing to 10 min.", "r²SCAN+SOC single point with band energies, 7 runs (22 atoms, 3×3×3 k-mesh): from 86 s (bands at 77 k-points) to 5.2 min (bands at 76 k-points) on 16 vCPUs (Intel Xeon), summing to 23 min.", "BoltzTraP2, band interpolation and Boltzmann transport, 2 runs (22 atoms, 24 bands): 13 s (260 irreducible k-points) and 18 s (581 irreducible k-points) on 4 vCPUs (AMD EPYC).", "BoltzTraP2, band interpolation and search for valleys (22 atoms, 24 bands, 49 irreducible k-points): 2 s on 4 vCPUs (AMD EPYC).", "Together these used 12 vCPU-hours."]}}